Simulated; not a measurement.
{"formula": "Sn0.636Zr0.364Se2", "space_group": "P-3m1", "property": "random alloy", "of": {"alloy": "Sn1-xZrxSe2", "x": 0.364}, "method": {"name": "r²SCAN+rVV10 on a special quasirandom cell of 99 atoms, at 0 K and without the entropy of mixing; the gap is HSE06's without spin–orbit coupling, self-consistent on one k-point, plus what a dense mesh adds in the end members, and with degenerate band edges averaged", "program": "The DFT code, and icet 4.0 for the arrangement", "known_error": "In our tests on 27 semiconductors to which it gave under 1 eV, HSE06 missed the measured gap by 0.2 eV on average."}, "notes": ["The distances are means over each shared site's 6 nearest atoms.", "Coordinates of k are in the reciprocal axes of the conventional cell."], "caution": "Some of these results are doubtful; see the notes after them.", "structure": {"cell": {"a": 3.822, "c": 6.251}, "sites": [[{"Sn": 0.636, "Zr": 0.364}, "1a", 0, 0, 0], ["Se", "2d", "1/3", "2/3", 0.252]], "relaxed_in": "r²SCAN+rVV10", "starting_structure": "one between the relaxed SnSe2 and ZrSe2, both begun in the structure of SnSe2, which is a measured one from the Crystallography Open Database"}, "values": {"band_gap_eV": 0.83, "band_gap_with_spin_orbit_eV": 0.75, "gap_type": null, "bowing_at_this_x_eV": null, "end_members_gaps_in_this_structure_eV": {"SnSe2": 1.3, "ZrSe2": 0.96}, "mixing_energy_meV_per_atom": 43.2, "interaction_parameter_eV_per_shared_site": 0.56, "formation_energy_eV_per_atom": -0.81, "density_g_per_cm3": 5.6, "volume_Å3_per_atom": 26.35, "volume_above_vegards_law_percent": 1.1, "mean_nearest_neighbour_distances_Å": {"Sn–Se": 2.71, "Zr–Se": 2.71}}, "ground_state": {"method": "r²SCAN+rVV10", "program": "dft", "energy_above_hull_meV_per_atom": 43}, "notes_on_the_results": {"notes": ["The conduction bottom has only 29% of its weight near k = (0, 0.47, 0.35), unlike an end member's, so the gap counts as neither direct nor indirect. It may be narrower in a larger cell.", "The gap with spin–orbit coupling is HSE06's, less the 0.08 eV that the coupling takes from r²SCAN+rVV10's gap in this cell.", "The bowing has no value, since a band edge is unlike the end members'. Taken as they stand, the gaps would give 1.98 eV.", "That figure is of the gap from Γ to near k = (0, 0.47, 0.35), which is 1.45 eV in SnSe2 and 1.01 in ZrSe2.", "The structure is the supercell's average, in SnSe2's symmetry, and the atoms lie up to 0.17 Å from its sites. A learned potential took the relaxation's first steps, and DFT finished it.", "The formation energy is relative to grey Sn, ω-Zr (lower in r²SCAN+rVV10 than its usual form) and trigonal Se."]}, "run_times": {"this_property": ["r²SCAN+rVV10 single point, 2 runs (3 atoms): 3 s (196 k-points) and 4 s (144 k-points, spin-polarised) on 4 vCPUs.", "r²SCAN+rVV10 relaxation, 2 runs (3 atoms): 6 s (144 k-points, 6 steps) and 9 s (576 k-points, 4 steps) on 4 vCPUs.", "r²SCAN+rVV10 single point with band energies, 3 runs (3 atoms, 320 k-points): from 4 s (bands at 36 k-points) to 5 s (bands at 62 k-points) on 4 vCPUs, summing to 14 s.", "r²SCAN+rVV10+SOC single point with band energies (3 atoms, 196 k-points, bands at 13 k-points): 6 s on 4 vCPUs (Intel Xeon 6975P-C).", "The learned potential PET-MAD, first guess at the structure, which DFT may not use (3 atoms): 11 s on 4 vCPUs (AMD EPYC).", "r²SCAN+rVV10 single point, 6 runs (3 atoms): from 6 s (144 k-points, spin-polarised) to 10 s (264 k-points) on 4 vCPUs, summing to 45 s.", "r²SCAN+rVV10 relaxation, 4 runs (3 atoms): from 5 s (144 k-points, 2 steps) to 13 s (288 k-points, 7 steps) on 4 vCPUs (Intel Xeon), summing to 36 s.", "r²SCAN+rVV10 relaxation (99 atoms, 2×2×2 k-mesh, 8 steps): 8.2 min on 16 vCPUs (Intel Xeon).", "r²SCAN+rVV10 single point with band energies, 5 runs (3 atoms): from 5 s (320 k-points, bands at 12 k-points) to 8 s (320 k-points, bands at 190 k-points) on 4 vCPUs (Intel Xeon), summing to 31 s.", "r²SCAN+rVV10 single point with band energies (99 atoms, 1 k-point, bands at 17 k-points): 4.2 min on 16 vCPUs (Intel Xeon).", "The learned potential PET-MAD, relaxations of the shaken end members, with the choice of their supercell (99 atoms): 61 s on 4 vCPUs (AMD EPYC).", "HSE06 single point with band energies, 4 runs (3 atoms, bands at 7 k-points): from 14 s to 26 s (both of those: 33 k-points) on 16 vCPUs (Intel Xeon), summing to 72 s.", "icet and the learned potential PET-MAD, search for a special quasirandom structure, and its relaxation to start DFT from (99 atoms): 90 s on 4 vCPUs (AMD EPYC).", "r²SCAN+rVV10+SOC single point with band energies, 2 runs (3 atoms, 33 k-points, bands at 7 k-points): 10 to 11 s each on 4 vCPUs (Intel Xeon).", "r²SCAN+rVV10+SOC single point with band energies (99 atoms, 1 k-point, bands at 2 k-points): 5.5 min on 16 vCPUs (Intel Xeon).", "HSE06 single point with unfolded bands (99 atoms, 1 k-point, bands at 7 k-points): 76 min on 32 vCPUs (Intel Xeon).", "Together these used 46 vCPU-hours.", "Of these, the runs added for a random alloy's supercell (methods run: r²SCAN+rVV10, a learned potential, HSE06, r²SCAN+rVV10+SOC) used 46 vCPU-hours.", "A calculation may also rest on runs that weren't added for it.", "Its runs, timed or not, include those on its pure end members."]}}